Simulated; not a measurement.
{"material": "amorphous SiO₂/largely crystalline HfO₂ with an oxide layer of 75% La and 25% Dy", "family": "dipole layers between amorphous silica and largely crystalline hafnia", "design": {"dopant": "La", "codopant": "Dy", "share": 25}, "added_cations_1e14_per_cm2": {"Dy": 1.81, "La": 5.44}, "method": "Learned potentials made this structure. NEP89 quenched the two films, and PET-MAD relaxed them, and then, with every mass set to 25 u, melted the middle of the stack at 5000 K, held it at 3200 K for 4.5 ps, cooled it to 1400 K in 9 ps and then to 100 K, and relaxed it. r²SCAN in our DFT code at 500 eV (PAW, Γ point, dipole correction) then relaxed it for up to 12 steps, towards 0.12 eV/Å. Atoms tagged 0 stayed where the potentials put them, and those tagged 2 moved as one body. The undoped stacks' and crystalline oxides' values were calculated beforehand in our DFT code, with the same PAW files. A threshold shift is the vacuum step of a blank, which is the same stack with a layer of HfO₂, less this stack's. The learned potential is poor for open 4f shells, so it melted Y in place of Dy, and only the DFT relaxation tells the two apart. There Dy is trivalent, with its 4f electrons held in the core, so their levels are left out of the gap.", "check_against_measurements": "This method missed its check: for six elements, differences between mean shifts were 0.32 V off, where 0.25 was allowed and predicting no change gives 0.44. That supports a large change's direction, and not its size. The other quantities are unchecked. Measured with Dy alone, in other stacks: about −0.25 V from a 1 nm cap, of which an unknown share reached the interface (Van Elshocht et al., Journal of Vacuum Science and Technology B 27, 209, 2009).", "limits": "There is no silicon channel, gate metal or fixed charge, and the layer was put at the interface by hand. The potentials have no explicit long-range electrostatics. PET-MAD's energies favour large dipoles more than r²SCAN's do, so it probably exaggerates differences between layers. The slab's free faces can set its gap. The melt's height is fixed by an assumed volume for each oxide, which the added thickness mostly repeats.", "note": "This is one small glass. Its step scatters from glass to glass by 0.6 to 1.2 V, depending on the layer, so only the mean of many is a prediction. A state's shares are as our DFT code divides it among the atoms, and another division would give other shares.", "caution": "Some of these results are doubtful; see the notes after them.", "zero_of_the_shifts": "The blank only adds HfO₂ to HfO₂, which should shift nothing, yet its vacuum step lies 0.26 ± 0.05 V from that of the stack with no layer, for an unknown cause. So the zero of these shifts is unsure by about that much, and those from the blank were mostly more negative than the measured ones.", "threshold_shift_of_all_cells_V": {"mean": -0.62, "standard_error": 0.06, "cells": 127, "mean_from_the_stack_with_no_layer": -0.359}, "r2SCAN": {"vacuum_step_hafnia_less_silica_eV": 1.151, "slab_gap_eV": 1.987, "highest_filled_state_shares": {"Si": 0.0, "O": 0.96, "Hf": 0.04, "La": 0.0, "Dy": 0.0}, "lowest_empty_state_shares": {"Si": 0.46, "O": 0.53, "Hf": 0.0, "La": 0.01, "Dy": 0.0}, "threshold_shift_V": -2.547, "largest_force_left_eV_per_angstrom": 0.083, "dopants": {"Dy": {"effective_coordination_number": 5.54, "oxygen_bond_angstrom": 2.267, "share_of_its_oxygens_on_Si": 0.17, "share_of_its_oxygens_on_Hf": 0.83}, "La": {"effective_coordination_number": 5.34, "oxygen_bond_angstrom": 2.405, "share_of_its_oxygens_on_Si": 0.32, "share_of_its_oxygens_on_Hf": 0.64}}, "Si_O_Si_bridges": 44, "oxygens_on_one_Si": 7, "O_O_bonds": 0}, "structure_from_the_learned_potentials": {"cell_angstrom": [10.5, 10.5, 29.0], "elements": "Si O O Si O O O O O O O O O O Si O O O O Si O Si O Si O O O Si O O Si O Si Si O O O O O Si O O Si Si Si Si Si O O O O O O Si Si O O O Si Si Si Si O O O O O O Si Si O O O O Hf O O Hf Hf O O Hf O O O O O Hf Hf O O Hf Hf O O Hf O O O O O Hf O O O Hf Hf Hf O O Hf O O O Hf O O O O O O O O Hf O Hf Hf Hf Hf O O O O O O O O Hf Hf Hf Hf O O O La O La O Dy La O O O La La O O La Dy O O O O O", "tags": "10011111001101001000000010101101100110010001010000011001001111001111100122122122222111111222112121112121222112121222112211221121211122121222111111111111111111111111", "positions_angstrom": [[5.479, 4.996, 9.564], [6.033, 1.217, 6.079], [3.886, 8.082, 8.395], [3.321, 4.643, 11.819], [1.143, 1.572, 11.548], [0.099, 6.997, 11.4], [10.01, 0.615, 9.592], [6.878, 4.976, 10.301], [4.447, 2.524, 7.805], [1.002, 2.716, 5.042], [3.272, 3.073, 12.151], [7.574, 2.888, 11.555], [8.086, 0.843, 7.764], [1.668, 7.992, 9.641], [3.244, 1.565, 8.335], [6.092, 9.52, 7.611], [1.755, 5.024, 11.503], [9.304, 9.105, 7.814], [6.905, 5.936, 5.807], [1.547, 9.244, 5.646], [5.449, 5.414, 8.058], [9.769, 4.477, 8.274], [0.288, 3.91, 7.174], [2.596, 6.413, 5.769], [6.602, 0.538, 11.503], [10.462, 9.365, 5.366], [7.967, 9.521, 9.93], [6.982, 0.121, 6.781], [4.226, 5.449, 12.82], [4.121, 4.79, 10.284], [2.14, 1.703, 5.657], [9.416, 4.735, 11.462], [2.675, 8.084, 13.956], [4.805, 9.402, 8.582], [7.857, 9.764, 5.713], [8.806, 3.518, 9.198], [2.381, 8.025, 12.308], [8.753, 5.523, 7.584], [1.642, 5.239, 5.171], [2.783, 1.667, 11.499], [5.622, 3.816, 5.906], [9.032, 7.354, 5.75], [8.516, 5.862, 6.02], [7.706, 1.451, 12.297], [4.952, 2.414, 6.255], [10.471, 0.542, 11.167], [9.152, 8.893, 6.178], [4.192, 6.049, 5.749], [2.104, 0.169, 5.105], [2.278, 7.878, 5.064], [9.487, 4.816, 5.159], [3.008, 1.863, 9.876], [3.558, 0.521, 12.267], [5.515, 5.344, 6.422], [2.284, 7.912, 8.146], [5.328, 9.327, 10.088], [2.138, 6.531, 7.324], [2.01, 1.713, 7.293], [8.853, 10.3, 8.806], [1.216, 8.161, 11.206], [0.299, 5.471, 10.942], [8.234, 4.001, 10.646], [3.814, 0.082, 8.173], [1.738, 9.137, 7.249], [0.24, 5.243, 9.337], [9.21, 0.903, 12.107], [6.611, 8.557, 12.224], [1.843, 6.898, 14.71], [6.699, 9.5, 10.935], [0.465, 4.179, 5.584], [3.65, 2.209, 5.307], [2.007, 9.424, 14.658], [7.255, 10.141, 23.892], [2.007, 3.13, 23.909], [7.299, 8.435, 16.443], [2.007, 10.134, 23.897], [4.45, 6.627, 23.958], [2.282, 8.376, 19.777], [5.879, 3.13, 22.418], [9.694, 3.134, 23.955], [7.254, 3.137, 23.885], [0.634, 10.135, 22.425], [9.696, 6.637, 23.949], [0.822, 8.386, 18.243], [6.273, 10.008, 15.789], [8.798, 4.946, 18.3], [3.478, 1.003, 17.966], [7.855, 4.758, 16.347], [7.377, 4.873, 19.834], [2.006, 6.637, 23.908], [4.45, 3.125, 23.953], [0.636, 3.136, 22.434], [2.313, 4.889, 19.764], [8.848, 1.371, 18.288], [10.019, 4.885, 22.14], [4.817, 10.124, 18.707], [2.043, 8.382, 21.945], [3.41, 10.175, 20.17], [6.107, 10.141, 20.335], [8.627, 10.087, 20.011], [7.291, 8.384, 21.94], [10.094, 6.623, 18.584], [10.018, 8.386, 22.134], [3.367, 6.622, 19.969], [2.046, 4.887, 21.952], [8.549, 8.385, 23.522], [3.299, 1.377, 23.53], [7.408, 1.426, 19.828], [6.138, 6.64, 20.259], [7.293, 4.892, 21.936], [2.284, 1.435, 19.823], [4.45, 10.127, 23.956], [8.766, 8.422, 17.985], [9.696, 10.135, 23.948], [8.546, 1.385, 23.519], [7.29, 1.386, 21.934], [0.828, 4.822, 18.352], [10.164, 6.38, 16.535], [10.018, 1.388, 22.135], [4.763, 1.378, 22.134], [6.188, 1.161, 18.212], [6.281, 4.929, 18.122], [4.768, 4.881, 22.143], [3.298, 8.377, 23.531], [6.164, 3.13, 20.268], [7.507, 8.379, 19.873], [8.546, 4.885, 23.522], [10.094, 10.159, 18.583], [5.88, 10.131, 22.423], [0.874, 3.113, 20.294], [6.206, 8.559, 18.297], [0.879, 10.139, 20.217], [2.043, 1.39, 21.946], [4.766, 8.379, 22.14], [8.634, 3.148, 20.039], [7.256, 6.636, 23.902], [8.65, 6.715, 20.016], [0.637, 6.636, 22.431], [5.885, 6.631, 22.428], [3.302, 4.878, 23.536], [10.004, 3.144, 18.589], [6.695, 3.191, 16.168], [2.696, 2.915, 15.909], [0.877, 6.647, 20.235], [1.595, 4.92, 16.063], [3.342, 5.137, 17.752], [6.218, 6.489, 13.678], [4.292, 8.127, 14.128], [0.107, 8.299, 15.636], [1.929, 0.864, 16.188], [3.595, 8.562, 18.174], [8.581, 8.432, 14.98], [0.885, 1.46, 18.308], [4.725, 3.116, 17.627], [5.262, 10.22, 13.636], [7.216, 1.384, 13.795], [3.364, 3.144, 19.67], [8.011, 1.345, 16.036], [4.862, 6.678, 18.323], [6.417, 6.705, 16.143], [9.516, 3.336, 16.473], [0.443, 9.542, 11.456], [10.261, 10.362, 16.488], [7.806, 5.19, 14.439]]}, "structure_after_r2SCAN": {"cell_angstrom": [10.5, 10.5, 29.0], "elements": "Si O O Si O O O O O O O O O O Si O O O O Si O Si O Si O O O Si O O Si O Si Si O O O O O Si O O Si Si Si Si Si O O O O O O Si Si O O O Si Si Si Si O O O O O O Si Si O O O O Hf O O Hf Hf O O Hf O O O O O Hf Hf O O Hf Hf O O Hf O O O O O Hf O O O Hf Hf Hf O O Hf O O O Hf O O O O O O O O Hf O Hf Hf Hf Hf O O O O O O O O Hf Hf Hf Hf O O O La O La O Dy La O O O La La O O La Dy O O O O O", "tags": "10011111001101001000000010101101100110010001010000011001001111001111100122122122222111111222112121112121222112121222112211221121211122121222111111111111111111111111", "positions_angstrom": [[5.439, 5.06, 9.581], [6.033, 1.217, 6.079], [3.886, 8.082, 8.395], [3.238, 4.733, 11.782], [1.022, 1.7, 11.523], [-0.04, 7.074, 11.294], [9.96, 0.696, 9.556], [6.854, 5.047, 10.273], [4.447, 2.524, 7.805], [1.002, 2.716, 5.042], [3.198, 3.156, 12.081], [7.488, 2.949, 11.498], [8.086, 0.843, 7.764], [1.646, 8.011, 9.624], [3.244, 1.565, 8.335], [6.092, 9.52, 7.611], [1.674, 5.119, 11.49], [9.304, 9.105, 7.814], [6.905, 5.936, 5.807], [1.547, 9.244, 5.646], [5.449, 5.414, 8.058], [9.769, 4.477, 8.274], [0.288, 3.91, 7.174], [2.596, 6.413, 5.769], [6.548, 0.611, 11.349], [10.462, 9.365, 5.366], [7.962, 9.509, 9.914], [6.982, 0.121, 6.781], [4.13, 5.575, 12.744], [4.056, 4.866, 10.244], [2.14, 1.703, 5.657], [9.378, 4.765, 11.44], [2.365, 8.256, 13.977], [4.805, 9.402, 8.582], [7.857, 9.764, 5.713], [8.783, 3.542, 9.19], [2.196, 8.09, 12.312], [8.753, 5.523, 7.584], [1.642, 5.239, 5.171], [2.663, 1.762, 11.451], [5.622, 3.816, 5.906], [9.032, 7.354, 5.75], [8.516, 5.862, 6.02], [7.591, 1.509, 12.232], [4.952, 2.414, 6.255], [10.383, 0.633, 11.144], [9.152, 8.893, 6.178], [4.192, 6.049, 5.749], [2.104, 0.169, 5.105], [2.278, 7.878, 5.064], [9.487, 4.816, 5.159], [2.906, 1.917, 9.83], [3.393, 0.571, 12.167], [5.515, 5.344, 6.422], [2.284, 7.912, 8.146], [5.317, 9.309, 10.075], [2.138, 6.531, 7.324], [2.01, 1.713, 7.293], [8.844, 10.306, 8.807], [1.103, 8.224, 11.163], [0.228, 5.539, 10.914], [8.19, 4.053, 10.627], [3.814, 0.082, 8.173], [1.738, 9.137, 7.249], [0.227, 5.268, 9.314], [9.106, 0.962, 12.072], [6.573, 8.641, 12.204], [1.503, 7.078, 14.704], [6.683, 9.546, 10.911], [0.465, 4.179, 5.584], [3.65, 2.209, 5.307], [1.61, 9.597, 14.564], [6.718, 10.336, 23.791], [1.47, 3.325, 23.809], [6.895, 8.584, 16.387], [1.47, 10.329, 23.797], [3.914, 6.822, 23.858], [1.778, 8.568, 19.683], [5.343, 3.325, 22.317], [9.158, 3.328, 23.855], [6.718, 3.332, 23.785], [0.098, 10.33, 22.325], [9.159, 6.832, 23.849], [0.34, 8.575, 18.121], [5.898, 10.174, 15.708], [8.318, 5.13, 18.239], [2.997, 1.184, 17.851], [7.434, 4.938, 16.285], [6.863, 5.06, 19.745], [1.47, 6.832, 23.807], [3.914, 3.32, 23.853], [0.1, 3.331, 22.334], [1.818, 5.076, 19.689], [8.38, 1.561, 18.25], [9.483, 5.079, 22.039], [4.319, 10.303, 18.601], [1.506, 8.577, 21.845], [2.911, 10.364, 20.066], [5.591, 10.328, 20.225], [8.124, 10.26, 19.913], [6.755, 8.579, 21.84], [9.597, 6.811, 18.509], [9.481, 8.581, 22.033], [2.862, 6.816, 19.889], [1.509, 5.082, 21.852], [8.013, 8.58, 23.422], [2.762, 1.572, 23.43], [6.898, 1.618, 19.743], [5.617, 6.837, 20.158], [6.756, 5.087, 21.836], [1.79, 1.618, 19.734], [3.913, 10.322, 23.855], [8.3, 8.607, 17.9], [9.159, 10.33, 23.848], [8.009, 1.58, 23.419], [6.753, 1.58, 21.833], [0.336, 5.019, 18.284], [9.669, 6.561, 16.45], [9.482, 1.583, 22.035], [4.226, 1.573, 22.034], [5.718, 1.33, 18.096], [5.788, 5.125, 18.036], [4.232, 5.076, 22.042], [2.762, 8.572, 23.431], [5.64, 3.313, 20.143], [6.99, 8.569, 19.79], [8.01, 5.079, 23.422], [9.606, 10.346, 18.506], [5.344, 10.326, 22.323], [0.365, 3.298, 20.195], [5.715, 8.731, 18.171], [0.375, 10.323, 20.118], [1.506, 1.584, 21.845], [4.23, 8.573, 22.04], [8.12, 3.344, 19.965], [6.72, 6.831, 23.801], [8.138, 6.917, 19.918], [0.1, 6.83, 22.33], [5.349, 6.826, 22.328], [2.765, 5.073, 23.435], [9.521, 3.333, 18.544], [6.247, 3.393, 16.08], [2.23, 3.105, 15.793], [0.37, 6.854, 20.137], [1.132, 5.099, 16.022], [2.856, 5.314, 17.684], [6.062, 6.66, 13.641], [3.983, 8.315, 14.159], [-0.327, 8.472, 15.569], [1.451, 1.068, 16.08], [3.099, 8.74, 18.084], [8.126, 8.525, 14.873], [0.402, 1.638, 18.21], [4.262, 3.304, 17.568], [5.073, 10.297, 13.557], [7.023, 1.447, 13.694], [2.853, 3.328, 19.588], [7.565, 1.547, 16.033], [4.354, 6.86, 18.269], [6.117, 6.811, 16.052], [9.069, 3.508, 16.419], [0.355, 9.625, 11.353], [9.754, 10.534, 16.379], [7.535, 5.267, 14.343]]}, "notes_on_the_results": {"known_limit": "Where our DFT code holds a lanthanide's 4f shell in the core, it uses pslibrary's PAW files with an added f projector. That projector was set by agreement with VASP, so a repeat in VASP isn't wholly independent. "}, "run_times": ["melt and quench of 2 cells with the learned potential PET-MAD, 64 runs (164 atoms): 2,838 to 6,521 s each on 4 vCPUs (AMD EPYC, Intel Xeon).", "r²SCAN relaxation in our DFT code, 127 runs (164 atoms): 148 to 838 s each on 16 vCPUs (AMD EPYC, Intel Xeon).", "HSE06 single point in our DFT code, 4 runs (164 atoms): 502 to 893 s each on 16 vCPUs (AMD EPYC, Intel Xeon)."]}